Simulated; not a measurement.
{"formula": "TmAgSe2", "space_group": "P2_12_12_1", "property": "point defect", "of": {"defect": "Ag vacancy"}, "method": {"name": "HSE06 supercell at one k-point, with the atoms held where r²SCAN left them after a search in PBEsol, and corrected for its size", "program": "VASP 6.6.1, with our DFT code for the band gap and the permittivities, and pydefect 0.10.1 for the correction"}, "notes": ["Charges from +1 to −1 were calculated, in a supercell of 64 atoms whose images lie 10.8 Å apart. There, at one mean-value k-point, away from Γ, VASP relaxed six defect structures with PBEsol, and then, with r²SCAN, the best at each charge that the defect held. A relaxation stops, often at its first step in the second functional, once it is predicted to gain under 4 meV more in the first or 8 meV in the second, and that gain is counted. One that runs out of steps may have up to 50 meV left. The size correction (after Kumagai and Oba) uses a static permittivity of 14.7 to 17.6 by axis.", "A shallow level's depth isn't the hybrid's own, since the model takes its mass and permittivity from the study in r²SCAN.", "The remaining notes are on the crystal's structure and ground state.", "Tm is calculated as trivalent, with its 4f electrons held in the core, so their moment and levels are left out. Its PAW file is pslibrary's, regenerated with an added f projector that was set by agreement with VASP.", "Tm's empty 4f level may really lie below the conduction band, and narrow the gap.", "r²SCAN puts Cu's and Ag's filled d levels too high, so such a compound's gap is typically 0.6 to 1.1 eV too narrow, and can close."], "caution": "Some of these results are doubtful; see the notes after them.", "structure": {"cell": {"a": 4.169, "b": 6.803, "c": 13.614}, "sites": [["Ag", "4a", 0.0122, 0.208, 0.3761], ["Tm", "4a", 0.2275, 0.7098, 0.3715], ["Se", "4a", 0.2271, 0.585, 0.7258], ["Se", "4a", 0.2324, 0.9846, 0.5276]], "relaxed_in": "r²SCAN", "starting_structure": "a calculated one from the Materials Project"}, "values": {"host_band_gap_eV": 2.05, "stable_charges": [0, -1], "transition_levels": [{"charges": "0/-1", "above_valence_band_eV": 0.03, "below_conduction_band_eV": 2.02, "kind": "shallow acceptor"}]}, "ground_state": {"method": "r²SCAN", "program": "our DFT code", "energy_above_hull_meV_per_atom": 5, "magnetic_order_without_4f_moments": "none"}, "notes_on_the_results": {"notes": ["VASP then ran HSE06 on two of the defect's structures and on the perfect cell, with the atoms held. Those are the states that were stable in r²SCAN or might become so, and the hybrid hasn't tested any other charge. The valence-band top is the perfect cell's highest level, moved by r²SCAN's step from its k-point to the true top, and the gap of 2.1 eV is HSE06's by our DFT code. The 4f electrons of Tm are held in the core, so any band edge, level or trapping that they would bring is left out.", "As the Fermi level rises through the gap, the defect's charge goes from 0 to −1. (0/−1) is shallow: no deeper state of its hole was found, and a hydrogen-like model with a calculated band mass of 0.58 free-electron masses binds it by roughly 0.03 eV. No positive state was found to be stable in the gap.", "Counting from the valence-band top, the study from r²SCAN's energies, in the same gap, has (0/−1) shallow, about 0.03 eV from the valence-band top by a hydrogen-like model.", "At a charge of −1, its 4 nearest Se (at first 2.70 to 2.73 Å away) move about 0.05 Å inwards.", "In HSE06 some of the charge is in a band at a charge of 0, so that state is left out.", "These further numbers aren't settled. A state at a charge of 0 isn't counted, since some of the charge is in a band. If it is counted, then by HSE06's own states, at 0 and −1, (0/−1) lies 0.05 eV inside the valence band. The energy of so spread a hole depends on the cell. At its one k-point, the perfect crystal's highest filled level lies 0.23 eV below the valence-band top, and the hole gains up to 0.08 eV by exchange with itself.", "The remaining notes are on the crystal's structure and ground state.", "The crystal lies 5 meV per atom above another structure of this formula, one built by analogy with a form of TmAgTe₂, in space group P-42_1m."], "on_the_method": {"known_error": "This sort of defect wasn't checked systematically, but donors' levels deeper than 0.1 eV were 0.3 eV from measured ones on average, and anion vacancies' 0.5 eV."}}, "run_times": {"this_property": ["Our DFT code, r²SCAN single point (16 atoms, 24 k-points): 23 s on 4 vCPUs (AMD EPYC).", "Our DFT code, HSE06 single point with band energies (16 atoms, 24 k-points, bands at 2 k-points): 3.6 min on 16 vCPUs (AMD EPYC).", "Our DFT code, r²SCAN single point with band energies (16 atoms, 64 k-points, bands at 4 k-points): 29 s on 4 vCPUs (AMD EPYC).", "Our DFT code, r²SCAN DFPT Γ-point phonons, permittivity and Born charges with their ground state (16 atoms, 48 k-points, 960-point k-mesh for the field's response in a reduced basis): 4.7 min on one H100 GPU.", "pydefect, finite-size charge corrections, 6 runs: 2 to 3 s each on 4 vCPUs (AMD EPYC), summing to 13 s.", "Its runs, timed or not, include those on the perfect crystal, and the semilocal search for the defect's structures."]}}